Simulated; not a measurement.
{"material": "amorphous Co₈₁B₁₄W₅", "nominal_atomic_percent": {"B": 14.0, "Co": 81.0, "W": 5.0}, "how_its_cells_were_made": "The learned potential PET-OMat-S 1.0 cooled 4 melts of about 100 atoms (starting temperature 2500 to 2800 K) at 70 to 76 K/ps, with its pressure corrected to DFT's, to 45% of their starting temperature, and then to 300 K in a few ps. VASP, in r²SCAN at one k-point, with collinear spin from a ferromagnetic start, then relaxed each glass's atoms and volume at 0 K. So fast a quench leaves more disorder than a real glass has, and the composition may really crystallise or unmix.", "cell": "Number 1 of 4. One cell's values scatter about the glass's.", "atoms_in_the_cell": {"B": 14, "Co": 80, "W": 5}, "structure": {"method": "A learned potential's quench, relaxed in r²SCAN by VASP.", "cubic_cell_side_angstrom": 10.084, "positions_angstrom": {"B": [[6.69, 7.44, 7.98], [7.04, 2.75, 6.05], [4.4, 2.57, 9.15], [8.7, 4.12, 1.1], [3.44, 5.01, 6.31], [9.69, 2.72, 2.17], [9.54, 6.02, 5.62], [7.51, 5.12, 0.08], [0.47, 3.5, 8.47], [5.85, 9.04, 2.86], [7.9, 8.41, 5.2], [8.97, 5.4, 7.22], [5.58, 2.3, 2.13], [0.69, 9.0, 0.67]], "Co": [[7.77, 6.82, 6.36], [8.69, 8.53, 0.83], [0.33, 6.84, 7.6], [5.93, 6.47, 9.72], [3.8, 7.75, 5.62], [6.98, 9.96, 1.43], [2.68, 8.67, 1.15], [4.17, 7.89, 2.91], [5.24, 0.69, 8.09], [6.12, 7.85, 4.49], [7.14, 5.17, 8.14], [6.31, 0.84, 3.47], [9.86, 9.22, 8.89], [5.07, 3.85, 5.58], [8.58, 1.41, 3.39], [4.51, 0.25, 1.94], [3.35, 6.69, 10.01], [9.93, 0.53, 1.81], [9.41, 4.98, 9.27], [1.71, 5.17, 9.34], [6.76, 7.35, 2.09], [5.6, 1.35, 5.76], [2.03, 8.51, 8.92], [2.1, 8.25, 4.01], [8.78, 3.4, 7.41], [7.79, 4.57, 5.54], [0.31, 8.2, 2.5], [0.64, 7.01, 0.19], [6.06, 5.57, 4.09], [9.99, 2.72, 0.23], [8.81, 6.23, 1.45], [7.76, 3.1, 9.48], [5.11, 8.47, 0.71], [3.08, 4.44, 0.93], [8.19, 6.56, 3.87], [6.11, 8.99, 6.55], [8.15, 8.99, 3.28], [1.46, 0.66, 0.09], [3.74, 5.82, 4.27], [0.25, 4.23, 5.21], [5.99, 3.07, 7.81], [6.91, 9.13, 9.17], [0.81, 2.3, 3.86], [3.69, 0.28, 9.7], [9.87, 7.93, 5.13], [2.81, 6.62, 7.61], [1.68, 4.52, 7.2], [2.62, 3.58, 5.14], [2.28, 6.5, 2.15], [2.05, 4.36, 3.15], [5.58, 3.92, 0.35], [0.6, 4.76, 1.41], [4.76, 6.04, 1.67], [8.42, 7.11, 9.05], [6.01, 1.47, 10.08], [9.97, 1.51, 8.41], [8.45, 8.82, 7.19], [0.21, 10.04, 4.15], [7.56, 2.44, 1.67], [8.85, 4.12, 3.29], [7.74, 0.27, 5.3], [3.86, 2.26, 1.03], [4.41, 9.68, 4.41], [2.14, 0.76, 5.22], [0.98, 2.4, 6.57], [0.37, 6.03, 3.52], [8.46, 0.81, 10.02], [2.22, 0.32, 2.71], [6.65, 3.09, 3.95], [4.58, 4.07, 2.86], [1.68, 8.57, 6.49], [3.77, 9.9, 6.63], [1.68, 6.23, 5.47], [8.95, 2.29, 5.39], [6.91, 4.84, 2.07], [2.27, 2.75, 9.16], [10.02, 0.19, 6.42], [1.89, 0.51, 7.8], [1.69, 2.51, 1.7], [4.08, 4.63, 8.45]], "W": [[7.61, 1.07, 7.63], [3.58, 2.33, 7.04], [4.55, 8.21, 8.35], [3.95, 1.95, 3.83], [5.36, 6.17, 6.64]]}}, "density": {"method": "The volume that VASP's r²SCAN gave after the learned potential's quench.", "known_error": "Against 31 measured amorphous metals it was 3% high on average, and its root-mean-square error in a change was 9%.", "g_per_cm3": 9.37}}